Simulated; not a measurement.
{"formula": "Sc4NiRh2Pt", "space_group": "R-3m", "property": "orbital make-up of the electronic states", "method": {"name": "r²SCAN, with Löwdin's projections of the states", "program": "our DFT code", "known_error": "In our tests on 61 crystals, our DFT code and VASP agreed within 0.05 eV on a centre and 1 point on a share nine times in ten, but another choice of orbitals often changes a share by 10 to 60% of itself, and typically moves a centre by 0.1 eV, or by 0.3 for an early metal's d and 0.7 for a metal's p."}, "notes": ["Our DFT code projects the states on free atoms' orbitals, made orthogonal by Löwdin's method, and our own script averages over energy, so counts and shares are approximate.", "A shell's centre is the mean energy of the middle 80% of its filled states, over all its element's atoms, and its marks are the means around their 10% and 90% points. Its count includes its share of the bonds, so a formally empty shell has one too.", "Energies are from the Fermi level, and states are counted down to −12 eV, or −17 for Sc 3d. A shell may have gaps between its marks, so its centre is a mean and needn't be a level. Weight in a distant band can pull a mark far out, and the centre too.", "Densities of states are of both spins, and are converged to about 5%, except beside narrow peaks and in dips. Those at the Fermi level are averaged over about 0.1 eV, so beside a steep edge they take in its tail.", "The rest of the states lies in shells that aren't named, such as most elements' outer s, or in no orbital, as between the atoms. Most metals' empty p shells aren't projected on, so their neighbours' counts and shares take in part of that weight.", "The d shell of Sc is wide enough to take in part of the neighbours' states, so its weight in the filled states and at the Fermi level can be too high.", "These states are calculated without spin–orbit coupling, which would split Pt 5d."], "caution": "The crystal's structure or ground state is in some doubt; see the notes after the results.", "values": {"filled_shells": {"Sc 3d": {"electrons_per_atom": 1.8, "centre_eV": -2.64, "lower_mark_eV": -4.6, "upper_mark_eV": -0.6}, "Ni 3d": {"electrons_per_atom": 8.9, "centre_eV": -2.13, "lower_mark_eV": -3.1, "upper_mark_eV": -1.2}, "Rh 4d": {"electrons_per_atom": 8.4, "centre_eV": -2.84, "lower_mark_eV": -4.1, "upper_mark_eV": -1.7}, "Pt 5d": {"electrons_per_atom": 9.0, "centre_eV": -4.13, "lower_mark_eV": -4.8, "upper_mark_eV": -2.5}}, "states_at_the_fermi_level_per_eV_per_atom": 0.47, "mean_states_per_eV_per_atom_in_ranges_from_the_fermi_level": {"−1.5 to 0 eV": 0.46, "−0.3 to 0 eV": 0.54, "0 to 0.3 eV": 0.5, "0 to 1.5 eV": 0.85}, "shares_at_the_fermi_level_percent": {"Sc 3d": 35, "Rh 4d": 22, "Ni 3d": 13, "Pt 5d": 5, "the rest": 24}, "states_at_the_fermi_level_per_eV_per_atom_of_its_element": {"Sc 3d": 0.33, "Ni 3d": 0.49, "Rh 4d": 0.42, "Pt 5d": 0.2}}, "structure": {"cell": {"a": 4.548, "c": 22.3}, "sites": [["Sc", "6c", 0, 0, 0.1229], ["Sc", "6c", 0, 0, 0.3732], ["Ni", "3a", 0, 0, 0], ["Rh", "6c", 0, 0, 0.2506], ["Pt", "3b", 0, 0, 0.5]], "relaxed_in": "r²SCAN", "starting_structure": "a calculated one from the Alexandria database"}, "ground_state": {"method": "r²SCAN", "program": "our DFT code", "energy_above_hull_meV_per_atom": 28, "magnetic_order": "antiferromagnetic"}, "notes_on_the_results": {"notes": ["Within 1.5 eV of the Fermi level the density of states, per eV and atom and averaged over about 0.1 eV, is highest (1.51) at the upper end of that range. Within 1.5 eV of the Fermi level it is lowest (0.33) at −0.65 eV.", "The remaining notes are on the crystal's structure and ground state.", "Only some starts reach its moments, and DFT often gives such a metal moments that the real one lacks, so this one's may not be real."]}, "run_times": {"this_property": ["Our DFT code, r²SCAN single point with density of states (16 atoms, 9×9×9 k-mesh, 17×17×17 k-mesh for the density of states, spin-polarised): 6.5 min on 16 vCPUs (AMD EPYC)."]}}